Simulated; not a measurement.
{"formula": "GdScAu2Ge2", "space_group": "P3m1", "property": "magnetic ground state among collinear orders", "method": {"name": "r²SCAN", "program": "dft", "known_error": "On compounds whose moments are Gd's in our tests, it told rightly whether a magnet has a net moment or is an antiferromagnet in 74 of 88, and gave a net moment to 14 of the 68 antiferromagnets. Its competing phases and elements may have used any of our builds. Put on one zero, their energies agreed within 0.13 meV per atom in nine of ten, but about one magnetic run in fifty ended in another state."}, "notes": ["The moments are spins alone, and a site's is that within a sphere whose radius is about 0.4 of its atom's shortest bond.", "The values with spin–orbit coupling rest on a further run, with no atom moved and the spins started along c. All the others leave it out.", "r²SCAN can choose the wrong magnetic order in a metal."], "caution": "Some of these results are doubtful; see the notes after them.", "values": {"magnetic_order": "antiferromagnetic", "kind_of_order_is_decided_in_this_method": false, "net_moment_μB_per_formula_unit": 0.0, "site_moments_μB": {"Gd": [7.07, -7.07]}, "with_spin_orbit": {"sizes_of_spin_moments_μB": {"Gd": 7.04}}, "without_it_on_the_same_k_points": {"sizes_of_spin_moments_μB": {"Gd": 7.07}}, "list_of_orders": [{"order": "the ground state's order (spins opposed in 2/3 of the Gd–Gd pairs at 4.38 Å and none at 7.22 Å)", "energy_meV_per_magnetic_atom": -2.5}, {"order": "spins opposed in none of the Gd–Gd pairs at 4.38 Å and all at 7.22 Å", "energy_meV_per_magnetic_atom": -2.1}, {"order": "parallel spins", "energy_meV_per_magnetic_atom": 0}, {"order": "spins opposed in 2/3 of the Gd–Gd pairs at 4.38 Å and all at 7.22 Å", "energy_meV_per_magnetic_atom": 0.3}]}, "structure": {"cell": {"a": 4.38, "c": 7.22}, "sites": [["Gd", "1a", 0, 0, 0], ["Sc", "1a", 0, 0, 0.4975], ["Au", "1b", "1/3", "2/3", 0.312], ["Au", "1c", "2/3", "1/3", 0.7622], ["Ge", "1b", "1/3", "2/3", 0.6949], ["Ge", "1c", "2/3", "1/3", 0.2162]], "relaxed_in": "r²SCAN", "starting_structure": "a calculated one from the Open Quantum Materials Database"}, "ground_state": {"method": "r²SCAN", "program": "dft", "energy_above_hull_meV_per_atom": 2}, "notes_on_the_results": {"notes": ["By their coarse meshes of k-points, the list's energies can be several meV off.", "The magnetic order is undecided, since the lowest states are too close to rank with confidence. One of them has a net moment of 7.1 μB per formula unit, and the values are for another. Spins are opposed in 2/3 of the Gd–Gd pairs at 4.38 Å. The spins form alternating (100) layers, 3.8 Å apart.", "This is the lowest state found from four collinear starts. The list's distances and energies, per Gd, are from rougher runs with fewer k-points, on the structure relaxed from parallel spins. With the full k-points, and relaxed only where that promised a gain, this state lies 3.4 meV per Gd below parallel spins. Relaxing this order promised next to no gain, so its structure is the one to which the parallel start relaxed."]}}